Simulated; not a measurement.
{"formula": "Ti4GaC2P", "space_group": "P-6m2", "property": "electric field gradients and quadrupole couplings", "method": {"name": "r²SCAN", "program": "dft", "known_error": "In our tests on 74 crystals, 83 quadrupole couplings of various elements lay typically 10% from the measured ones, and within 25% four times in five, though small ones can be far off."}, "notes": ["The gradients are for atoms at rest. Vzz is the tensor's principal value of largest size. A coupling is the size of eQVzz/h, for the isotope's tabulated quadrupole moment Q (Stone, IAEA, INDC(NDS)-0833, 2021). A site's number counts its element's sites in the structure's order."], "caution": "Some of these results are doubtful; see the notes after them.", "values": {"sites": {"Ti1": {"Vzz_1e21_V_per_m2": -0.5, "asymmetry": 0.0, "isotope": "49Ti", "quadrupole_coupling_size_MHz": 3.0, "highest_NQR_line_MHz": 0.643}, "Ti2": {"Vzz_1e21_V_per_m2": 1.57, "asymmetry": 0.0, "isotope": "49Ti", "quadrupole_coupling_size_MHz": 9.39, "highest_NQR_line_MHz": 2.01}, "Ga": {"Vzz_1e21_V_per_m2": -15.7, "asymmetry": 0.0, "Vzz_axis": "along c", "isotope": "69Ga", "quadrupole_coupling_size_MHz": 64.8, "highest_NQR_line_MHz": 32.4}, "C": {"Vzz_1e21_V_per_m2": 0.24, "asymmetry": 0.0}, "P": {"Vzz_1e21_V_per_m2": -3.54, "asymmetry": 0.0}}}, "structure": {"cell": {"a": 3.128, "c": 12.392}, "sites": [["Ti", "2g", 0, 0, 0.3607], ["Ti", "2h", "1/3", "2/3", 0.1748], ["Ga", "1a", 0, 0, 0], ["C", "2i", "2/3", "1/3", 0.2648], ["P", "1d", "1/3", "2/3", 0.5]], "relaxed_in": "r²SCAN", "starting_structure": "a calculated one from the Open Quantum Materials Database"}, "ground_state": {"method": "r²SCAN", "program": "dft", "energy_above_hull_meV_per_atom": 47, "magnetic_order": "none"}, "notes_on_the_results": {"notes": ["By Löwdin's projections, Ga's p orbital along the axis of Vzz holds 1.08 electrons, and the two across it 0.65 each on average. These counts move charge from anions to cations, so they compare only between sites with like neighbours, and to about 0.03 electron. In our tests such counts followed large changes of a gradient, but not always those of about 10%.", "At Ti1, Ti2, C and P, a coarser mesh of k-points may change the gradient by up to a quarter, or by 0.04 × 10²¹ V/m² where it is small."]}, "run_times": {"this_property": ["r²SCAN single point with electric field gradients (8 atoms, 4,732 k-points): 15 s on 16 vCPUs (AMD EPYC).", "r²SCAN single point with electric field gradients (8 atoms, 2,400 k-points): 26 s on 4 vCPUs (AMD EPYC).", "r²SCAN single point (8 atoms, 1,024 k-points): 15 s on 4 vCPUs (AMD EPYC).", "Together these used 6.7 vCPU-minutes."]}}